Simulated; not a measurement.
{"title": "Selective deposition: Ru(tmm)(CO)₃ [tricarbonyl(trimethylenemethane)ruthenium] on a layer of the inhibitor BuSH [butanethiol] on amorphous Ta₂O₅ with 4.7 OH per nm²", "layer": {"each_molecule_binds_by": "BuSH + OH* → C₄H₉S* + H₂O", "molecules_in_the_full_cell": 4, "molecules_per_nm2": 3.1, "note": "The layer is taken as given here, whether or not it would form and last at a process's temperature."}, "notation": "A star marks what is bound to the surface, and an inhibitor's group is written as its formula in square brackets.", "series": [{"series": "Selective deposition: Ru(tmm)(CO)₃ [tricarbonyl(trimethylenemethane)ruthenium] on a layer of BuSH [butanethiol] on each surface", "what_changes": "the surface"}, {"series": "Selective deposition: each precursor on a layer of BuSH [butanethiol] on amorphous Ta₂O₅ with 4.7 OH per nm²", "what_changes": "the precursor"}, {"series": "Selective deposition: Ru(tmm)(CO)₃ [tricarbonyl(trimethylenemethane)ruthenium] on a layer of each inhibitor on amorphous Ta₂O₅ with 4.7 OH per nm²", "what_changes": "the inhibitor"}], "method": {"slab": "The slab was cut from a glass that the learned potential PET-MAD-S 1.6 quenched from the melt, and that r²SCAN+rVV10 relaxed to zero stress. Its lower part is held, and carries three split water molecules. That potential placed the water, and annealed the slab, and r²SCAN+rVV10 then chose among several forms. Learned potentials proposed the layer's packing. For this record DFT relaxed all but the 49 held atoms of the slab's 150 (Ta₂₄C₁₆H₄₄S₄O₆₂), in a periodic cell of 11.13 by 11.42 Å at 92° (1.27 nm²) that is 32.5 Å high. Those atoms and that height are the full layer's.", "dft": "Plane-wave PAW DFT, with a cutoff of 540 eV (around which the plane waves fade out), the Γ point alone, Gaussian smearing of 0.01 eV and a dipole correction. Each gas is one molecule in a box, at the same cutoff. Structures were converged on r²SCAN+rVV10's own forces, to 0.05 eV/Å, or at worst 0.1, unless a doubt says otherwise, by our optimiser, in which a learned potential only chooses the next point. Each energy is then a single point with a search for lower electronic states, magnetic ones included. The values in HSE06-D3(BJ), optB88-vdW, rev-vdW-DF2 and ωB97M-V are such single points on r²SCAN+rVV10's structures, and not those methods' own minima or saddles.", "search": "The structures were proposed by the potential PET-MAD (PET-MAD-S 1.6, learned from r²SCAN without spin), with D3(BJ) added. For binding, the whole precursor was dropped on the layer from up to 32 starts, and the lowest were briefly annealed with the layer. A reaction's own start counts as bound too, unless the potential's way in to it has a hump that would hinder it. A lower start behind such a hump is noted, or listed as a reaction if it binds by over 1.8 eV. Each search's energies count from the lowest, in DFT, of a few forms of the layer alone, among them any lower one that it had itself made. These reactions were searched, unless a note says otherwise: the sort that is fastest on the clean face and up to two others, at the roomiest places that the layer leaves, and the likeliest of a few sorts of attack on the inhibitor. For each, the precursor was lowered into the layer from up to 32 starts, held with its bonds half made, and annealed. The lowest structures were climbed to saddles, or scanned along those bonds. Where the top was low, the precursor was also drawn back out by stages, to look for a higher point on its way in. DFT then converged the best path's top and its products, but didn't follow the path between them. A saddle has a negative curvature in DFT along the reacting bonds, and may have soft unstable motions besides. Where none was reached, the top is a structure that springs held, without the springs' energy, which can lie above or below the true saddle. Where the way in has a top too, the values are for the one whose free energy at 500 K is estimated to be higher, and each rate takes whichever is higher by its own method and temperature. A second learned potential also annealed some of the best structures, and its structure is used where DFT found that clearly lower, or as a doubt says. A lower pose or path, or another reaction altogether, may exist.", "warnings": "The optimiser's points go through the program's interface for dynamics, which can warn of a trajectory's energy whenever the search jumps to an unrelated structure. A real change of electronic state at a given structure shows against its single point, and is then listed as a doubt.", "states": "All of these are r²SCAN+rVV10's, unless a key names another method. An atom's number is its place in the cell, and a bonded neighbour is any atom within about 1.3 times the sum of the covalent radii, which at a saddle can be a mere contact. Energies count from the surface before the step, with any arriving gas far away. A slab's gap and edges are those of the whole thin slab at its k-points, surface states and underside included, so they aren't the material's own. The dipole is the whole cell's, and is positive where its positive end is on top. The room above a site is the mean distance to the inhibitors' nearest heavy atom from points 1.5, 3 and 4.5 Å above it, each counted up to 6 Å. Positions are those of the precursor and the atoms that hold it, with the vacuum along +z.", "rates": "Rates are by transition-state theory, from each named method's energies on r²SCAN+rVV10's structures, with a value for each temperature. The spread is the range of the methods' logarithms. rev-vdW-DF2 and optB88-vdW are close kin, so their agreement shows little. Gases are ideal, with their translation, rigid rotation, symmetry number and spin. Calculated vibrations are r²SCAN+rVV10's harmonic ones, of the whole molecule and of the surface's light atoms that it engages. A small imaginary one counts as real, and any under 50 cm⁻¹ is raised to that. Estimated vibrations come from a rule of ours, which turns a gas's rigid motions into soft vibrations and is fitted to calculated ones, so their prefactors are only typical ones. On 919 calculated states, most of them outside that fit, it misses the free energy's thermal part by 12% on average (about 13-fold in a rate at 280 °C), and by far more with bulky ligands, so it's shifted to match a like calculated state where there is one. For a bulky precursor that is bonded or reacting on an insulator's layer, that shift instead comes from fits of ours to how tightly its structure is held, made on about 4,000 calculated states. With each face left out in turn, they miss those states' thermal part by 5% on average (about threefold in a rate at 250 °C). They're less sure in the most crowded states, and at a top that is no saddle. Every site is taken to cover 0.2 nm², to match the calculated one, to ignore its neighbours and to trap each molecule that strikes it while it's empty. Desorption follows from that by detailed balance. “At once” marks a constant over kT/h, about 10¹³ s⁻¹, where this theory fails and no spread is given. A reaction's rate is how fast an unreacted site is converted for good, if that were its only reaction. A product can fall back until its by-product leaves, or until a further step uses it up, which is assumed to take a second. Only the time that a site spends unreacted is counted, so a rate can exceed that step's. The rate includes the wait for a molecule, so it can't exceed the collisions, and methods that all reach that limit may still differ on the barrier. Tunnelling, other conformers and a weakly bound molecule's free gliding are left out, so the spread isn't the whole error. These are single steps on an ideal face, and not rates of growth."}, "known_errors": ["This method's transition states missed our check against measurements: r²SCAN+rVV10 put 18 of 19, mostly of small molecules on silicon and metals, lower against the gas than experiments do, and was off by 0.38 eV on average (76% of their mean size, or 3.7 decades in a rate at 250 °C), and rev-vdW-DF2 by 0.30 eV (59%). A second check judged r²SCAN+rVV10's mean errors by pass marks that we fixed beforehand. Its measurements are mostly of small molecules, and its desorptions mostly of weakly bound ones, near 200 K. The 55 free-energy barriers to desorption from metals were 22% off, mostly too high, which passes, but is no better than guessing one value for all (rev-vdW-DF2 was 30% off, mostly too low, and misses). Without Au and Ag r²SCAN+rVV10's error is 32%, which would miss. The 31 on bare oxides and graphite were 18% off, which passes (rev-vdW-DF2 was 29% off, and misses). The 20 prefactors of desorption were 1.5 decades off, mostly too high, which only just passes, but is no better than guessing one value for all. The 16 free-energy barriers to a first reaction on metals were 26% off, mostly too low, which misses (rev-vdW-DF2 was 26% off, mostly too low, and misses). The 14 free-energy barriers to a layer's decomposition on metals were 51% off, mostly too high, which misses, and is no better than guessing one value for all (rev-vdW-DF2 was 50% off, and misses). The worst was four times too high, in a perfect layer that left its fragments no free site, and 3 more layers gave no value. The 10 chances that a precursor reacts at a collision were 4.2 decades off, too high in 8, which misses, and is no better than guessing one value for all (rev-vdW-DF2 was 4.0 decades off, too high in 8, and misses). About half of those references are our estimates from the dose that saturates a face, whereas the calculation is for its best site. The 12 chances that H₂ or CH₄ reacts at a collision with a metal were 1.6 decades off, too high in 12, which passes (rev-vdW-DF2 was 1.0 decades off, too high in 10, and passes). The 43 full layers' densities were 27% off, which misses. On metals the outcome was right for 42 of 43 molecules that react on heating, and 18 of 27 that leave whole, which misses. Another 5 of its slowest cases hadn't ended. No rate was checked for a precursor of Mo, Ru or Hf, on a native oxide, or for any precursor on a layer.", "The layer is one packing in a small periodic cell, on an ideal slab, and a missing molecule repeats in every cell. A real layer has a range of gaps, and boundaries and dirt, and can spread aside to make room. A co-reactant can also change it, as by hydrolysing a silane's remaining ligands. So these numbers don't say whether a real film grows. No barrier in a layer has been checked against a measurement.", "Forty cases on layers were searched again, from another seed and with twice the effort. In r²SCAN+rVV10, 76 bound states moved by 0.06 eV on average (5% of the binding), and three were lower by 0.2 to 0.9 eV. 126 reactions' tops moved by 0.15 eV (13% of their mean distance from the gas's level): 12 were lower by 0.2 to 1.3 eV, and 14 higher by 0.2 to 1.0. So the fastest rate at 250 °C moved over a hundredfold on 17 of 75 faces. Both searches share their potentials and their rules for sites, and can miss the same path.", "Outside the rates, energies are electronic ones, extrapolated to no smearing, with no zero-point, thermal or entropy terms and no spin–orbit coupling. They hold for this slab and coverage, and the slab's size wasn't varied for this case.", "These are calculated steps on ideal slabs, and no forecast of whether or where a film grows, even where the methods agree. A rule that we built on such steps called 22 of 50 published cases of selective deposition rightly (44%), where always saying “no selectivity” gets 25.", "The Ta₂O₅ slab isn't in its lowest form. The values here count from the slab as it was prepared, unless they say otherwise."], "doubts": ["This is one patch of 1.3 nm² of one glass, whose sites differ from each other and from other patches'."], "on_the_full_layer": {"the_layer_alone": {"room_above_the_roomiest_site_Å": 3.6, "gap_eV": {"r²SCAN+rVV10": 2.07, "HSE06-D3(BJ)": 2.84}, "band_edges_from_the_vacuum_eV": {"r²SCAN+rVV10": {"highest_filled": -5.35, "lowest_empty": -3.27}, "HSE06-D3(BJ)": {"highest_filled": -5.81, "lowest_empty": -2.97}}, "dipole_e_Å": 0.17}, "binding": {"value": {"quantity": "adsorption energy of the whole precursor, which is negative where it binds", "eV": {"r²SCAN+rVV10": -0.69, "HSE06-D3(BJ)": -0.68, "optB88-vdW": -0.85, "rev-vdW-DF2": -0.55}, "agreement": "The slab's 4 methods with dispersion agree on the sign, and span 0.30 eV, or 43% of r²SCAN+rVV10's value."}, "held_by": "no bond or hydrogen bond, going by distances", "shortest_distances_Å": {"its O to an inhibitor's H": 2.51}, "height_of_its_Ru_above_the_undisturbed_layer's_highest_heavy_atom_Å": 0.6, "bader_charge_of_the_bound_molecule_e": -0.02}, "reactions": [{"sort": "addition of the face's O–H to its tmm ligand and its Ru", "equation": "O–H* + Ru(tmm)(CO)₃ → O–Ru(CO)₃(tmm·H)*"}, {"sort": "loss of its CO to the gas", "equation": "Ru(tmm)(CO)₃ → Ru(tmm)(CO)₂* + CO", "outcome": "DFT converged a saddle. On the way in between the inhibitors, the potential found no hump that lay above both its own top of the reaction and a level 1.1 eV under the gas.", "doubts": ["Its by-product was started where a simple model of dispersion holds it well, so it may bind more strongly elsewhere on the surface.", "Some of these results are doubtful; see the notes after them."], "values": [{"quantity": "energy of the saddle, from the layer and the gas apart", "eV": {"r²SCAN+rVV10": 1.27, "HSE06-D3(BJ)": 1.27, "optB88-vdW": 1.03, "rev-vdW-DF2": 1.42}, "agreement": "The slab's 4 methods with dispersion agree on the sign, and span 0.39 eV, or 31% of r²SCAN+rVV10's value."}, {"quantity": "barrier, from the bound precursor to the saddle", "eV": {"r²SCAN+rVV10": 1.96, "HSE06-D3(BJ)": 1.95, "optB88-vdW": 1.88, "rev-vdW-DF2": 1.98}, "agreement": "The slab's 4 methods with dispersion span 0.10 eV, or 5% of r²SCAN+rVV10's value."}, {"quantity": "that top less the same reaction's on the clean face, each from its own reactants apart, in its own cell and at its own best site, which needn't be the same one", "eV": {"r²SCAN+rVV10": 0.58, "HSE06-D3(BJ)": 0.62, "optB88-vdW": 0.48, "rev-vdW-DF2": 0.54}, "agreement": "The slab's 4 methods with dispersion agree on the sign, and span 0.14 eV, or 24% of r²SCAN+rVV10's value."}, {"quantity": "reaction energy with all the products on the surface, from the layer and the gas apart", "eV": {"r²SCAN+rVV10": 0.85, "HSE06-D3(BJ)": 0.81, "optB88-vdW": 0.61, "rev-vdW-DF2": 0.96}, "agreement": "The slab's 4 methods with dispersion agree on the sign, and span 0.35 eV, or 41% of r²SCAN+rVV10's value."}, {"quantity": "reaction energy with its last product in the gas, from the layer and the gas apart", "eV": {"r²SCAN+rVV10": 1.0, "HSE06-D3(BJ)": 0.97, "optB88-vdW": 0.83, "rev-vdW-DF2": 1.11}, "agreement": "The slab's 4 methods with dispersion agree on the sign, and span 0.28 eV, or 28% of r²SCAN+rVV10's value."}], "states": [{"state": "the reaction's top", "energy_eV": 1.27, "lengths_Å": {"Ru151–O92": 2.61, "Ru151–C162": 2.92}, "height_of_its_Ru_above_the_undisturbed_layer's_highest_heavy_atom_Å": -0.7, "bonded_neighbours_Å": {"O92": "H93 0.99, Ta77 1.93", "Ru151": "C164 1.88, C166 1.88, C153 2.08, C155 2.14, C154 2.27, C152 2.30", "C162": "O163 1.13"}, "bader_charges_e": {"O92": -1.23, "Ru151": 0.89, "C162": 1.15}, "gap_eV": {"r²SCAN+rVV10": 1.98, "HSE06-D3(BJ)": 2.75}, "dipole_e_Å": -0.08}, {"state": "the products on the surface", "energy_eV": 0.85, "lengths_Å": {"Ru151–O92": 2.27, "Ru151–C162": 5.88}, "height_of_its_Ru_above_the_undisturbed_layer's_highest_heavy_atom_Å": -0.9, "bonded_neighbours_Å": {"O92": "H93 1.00, Ta77 1.95, Ru151 2.27", "Ru151": "C166 1.88, C164 1.88, C153 2.07, C155 2.15, C154 2.25, C152 2.25, O92 2.27", "C162": "O163 1.13"}, "bader_charges_e": {"O92": -1.23, "Ru151": 0.92, "C162": 1.21}, "gap_eV": {"r²SCAN+rVV10": 2.01, "HSE06-D3(BJ)": 2.78}, "dipole_e_Å": -0.13}, {"state": "the surface without what leaves", "energy_eV": 1.0, "lengths_Å": {"Ru151–O92": 2.25}, "height_of_its_Ru_above_the_undisturbed_layer's_highest_heavy_atom_Å": -1.0, "bonded_neighbours_Å": {"O92": "H93 1.00, Ta77 1.94, Ru151 2.25", "Ru151": "C166 1.88, C164 1.88, C153 2.07, C155 2.16, C154 2.25, C152 2.26, O92 2.25"}, "bader_charges_e": {"O92": -1.23, "Ru151": 0.92}, "gap_eV": {"r²SCAN+rVV10": 1.99, "HSE06-D3(BJ)": 2.76}, "dipole_e_Å": -0.12}], "notes_on_the_results": {"doubts": ["Its saddle wasn't followed down to the reactants and the products.", "Its saddle comes from an annealed start. The first start gave only a constrained structure, which lay at about its product's level or under it. A lower saddle may exist."]}}, {"sort": "an attack at a lone pair of the inhibitor's S", "equation": "[C₄H₉S]* + Ru(tmm)(CO)₃ → [C₄H₉S]Ru(tmm)(CO)₂* + CO", "outcome": "DFT converged a saddle. On the way in between the inhibitors, the potential found no hump that lay above both its own top of the reaction and a level 1.1 eV under the gas.", "doubts": ["Some of these results are doubtful; see the notes after them."], "values": [{"quantity": "energy of the saddle, from the layer and the gas apart", "eV": {"r²SCAN+rVV10": 1.23, "HSE06-D3(BJ)": 1.26, "optB88-vdW": 1.02, "rev-vdW-DF2": 1.41}, "agreement": "The slab's 4 methods with dispersion agree on the sign, and span 0.39 eV, or 32% of r²SCAN+rVV10's value."}, {"quantity": "barrier, from the bound precursor to the saddle", "eV": {"r²SCAN+rVV10": 1.93, "HSE06-D3(BJ)": 1.94, "optB88-vdW": 1.87, "rev-vdW-DF2": 1.96}, "agreement": "The slab's 4 methods with dispersion span 0.09 eV, or 5% of r²SCAN+rVV10's value."}, {"quantity": "reaction energy with all the products on the surface, from the layer and the gas apart", "eV": {"r²SCAN+rVV10": 0.8, "HSE06-D3(BJ)": 0.77, "optB88-vdW": 0.71, "rev-vdW-DF2": 1.1}, "agreement": "The slab's 4 methods with dispersion agree on the sign, and span 0.39 eV, or 49% of r²SCAN+rVV10's value."}, {"quantity": "reaction energy with its last product in the gas, from the layer and the gas apart", "eV": {"r²SCAN+rVV10": 0.94, "HSE06-D3(BJ)": 0.88, "optB88-vdW": 0.87, "rev-vdW-DF2": 1.15}, "agreement": "The slab's 4 methods with dispersion agree on the sign, and span 0.28 eV, or 30% of r²SCAN+rVV10's value."}], "states": [{"state": "the reaction's top", "energy_eV": 1.23, "lengths_Å": {"Ru151–S141": 3.32, "Ru151–C162": 2.92}, "height_of_its_Ru_above_the_undisturbed_layer's_highest_heavy_atom_Å": -0.7, "bonded_neighbours_Å": {"S141": "C140 1.84, Ta81 2.51", "Ru151": "C164 1.88, C166 1.88, C153 2.07, C155 2.13, C152 2.26, C154 2.28", "C162": "O163 1.13"}, "bader_charges_e": {"S141": -0.58, "Ru151": 0.84, "C162": 1.17}, "gap_eV": {"r²SCAN+rVV10": 2.05, "HSE06-D3(BJ)": 2.8}, "dipole_e_Å": 0.1}, {"state": "the products on the surface", "energy_eV": 0.8, "lengths_Å": {"Ru151–S141": 2.5, "Ru151–C162": 4.77}, "height_of_its_Ru_above_the_undisturbed_layer's_highest_heavy_atom_Å": -1.5, "other_changes_among_the_surface's_own_bonds": "Ta62–O82 parted", "bonded_neighbours_Å": {"S141": "C140 1.84, Ru151 2.50, Ta81 2.64", "Ru151": "C164 1.88, C166 1.89, C153 2.07, C155 2.21, C154 2.24, C152 2.26, S141 2.50", "C162": "O163 1.13"}, "bader_charges_e": {"S141": -0.51, "Ru151": 0.81, "C162": 1.2}, "gap_eV": {"r²SCAN+rVV10": 1.69, "HSE06-D3(BJ)": 2.43}, "dipole_e_Å": 0.08}, {"state": "the surface without what leaves", "energy_eV": 0.94, "lengths_Å": {"Ru151–S141": 2.48}, "height_of_its_Ru_above_the_undisturbed_layer's_highest_heavy_atom_Å": -1.5, "other_changes_among_the_surface's_own_bonds": "Ta62–O82 parted", "bonded_neighbours_Å": {"S141": "C140 1.83, Ru151 2.48, Ta81 2.61", "Ru151": "C164 1.88, C166 1.89, C153 2.07, C155 2.21, C154 2.24, C152 2.25, S141 2.48"}, "bader_charges_e": {"S141": -0.5, "Ru151": 0.8}, "gap_eV": {"r²SCAN+rVV10": 1.7, "HSE06-D3(BJ)": 2.44}, "dipole_e_Å": 0.09}], "notes_on_the_results": {"doubts": ["Its saddle wasn't followed down to the reactants and the products."]}}], "rates": {"celsius": [150, 250, 350], "gas_pressure_Pa": 10, "log10_collisions_with_a_site_per_second": [4.2, 4.2, 4.1], "the_whole_molecule": {"vibrations": "estimated", "entropy_of_adsorption_J_per_mol_K_at_250_C_and_1_bar": -184, "desorption": {"log10_prefactor_per_second_at_250_C": 17.6, "arrhenius_activation_energy_eV_at_250_C": {"r²SCAN+rVV10": 0.58, "optB88-vdW": 0.74, "HSE06-D3(BJ)": 0.57}, "log10_rate_constant_per_second": {"r²SCAN+rVV10": [10.6, 12.0, 12.9], "rev-vdW-DF2": [12.3, "at once", "at once"], "optB88-vdW": [8.7, 10.5, 11.6], "HSE06-D3(BJ)": [10.8, 12.1, 13.0], "spread": [3.6, null, null]}}, "log10_share_of_sites_taken_if_it_did_not_react": {"r²SCAN+rVV10": [-6.4, -7.8, -8.7], "rev-vdW-DF2": [-8.1, -9.1, -9.8], "optB88-vdW": [-4.5, -6.3, -7.4], "HSE06-D3(BJ)": [-6.6, -7.9, -8.8], "spread": [3.6, 2.8, 2.4]}}, "reactions": [{"equation": "O–H* + Ru(tmm)(CO)₃ → O–Ru(CO)₃(tmm·H)*"}, {"equation": "Ru(tmm)(CO)₃ → Ru(tmm)(CO)₂* + CO", "vibrations": "estimated", "over_its_transition_state_from_the_bound_molecule": {"log10_prefactor_per_second_at_250_C": 12.7, "log10_rate_constant_per_second": {"r²SCAN+rVV10": [-10.3, -5.9, -2.9], "rev-vdW-DF2": [-10.5, -6.1, -3.0], "optB88-vdW": [-9.3, -5.1, -2.3], "HSE06-D3(BJ)": [-10.2, -5.8, -2.8], "spread": [1.2, 1.0, 0.7]}}, "log10_rate_per_site_per_second_if_it_were_the_only_reaction": {"r²SCAN+rVV10": [-16.7, -13.7, -11.7], "rev-vdW-DF2": [-18.6, -15.2, -12.9], "optB88-vdW": [-13.9, -11.4, -9.7], "HSE06-D3(BJ)": [-16.7, -13.7, -11.7], "spread": [4.7, 3.8, 3.2]}}, {"equation": "[C₄H₉S]* + Ru(tmm)(CO)₃ → [C₄H₉S]Ru(tmm)(CO)₂* + CO, where the inhibitor's group is in square brackets", "vibrations": "estimated", "over_its_transition_state_from_the_bound_molecule": {"log10_prefactor_per_second_at_250_C": 12.8, "log10_rate_constant_per_second": {"r²SCAN+rVV10": [-9.8, -5.5, -2.5], "rev-vdW-DF2": [-10.2, -5.8, -2.8], "optB88-vdW": [-9.1, -4.9, -2.0], "HSE06-D3(BJ)": [-9.9, -5.6, -2.6], "spread": [1.1, 0.9, 0.8]}}, "log10_rate_per_site_per_second_if_it_were_the_only_reaction": {"r²SCAN+rVV10": [-16.2, -13.3, -11.3], "rev-vdW-DF2": [-18.3, -15.0, -12.7], "optB88-vdW": [-13.6, -11.2, -9.5], "HSE06-D3(BJ)": [-16.5, -13.5, -11.4], "spread": [4.7, 3.8, 3.2]}}]}}, "on_the_layer_with_one_molecule_missing": {"the_layer_alone": {"room_above_the_roomiest_site_Å": 3.5, "gap_eV": {"r²SCAN+rVV10": 2.08, "HSE06-D3(BJ)": 2.84}, "band_edges_from_the_vacuum_eV": {"r²SCAN+rVV10": {"highest_filled": -5.36, "lowest_empty": -3.29}, "HSE06-D3(BJ)": {"highest_filled": -5.83, "lowest_empty": -2.99}}, "dipole_e_Å": 0.14}, "binding": {"value": {"quantity": "adsorption energy of the whole precursor, which is negative where it binds", "eV": {"r²SCAN+rVV10": -0.98, "HSE06-D3(BJ)": -1.09, "optB88-vdW": -1.25, "rev-vdW-DF2": -0.9, "ωB97M-V": -1.05}, "agreement": "The slab's 5 methods with dispersion agree on the sign, and span 0.35 eV, or 36% of r²SCAN+rVV10's value."}, "held_by": "hydrogen bonding of its O to the face's H", "shortest_distances_Å": {"its O to the face's H": 2.13}, "height_of_its_Ru_above_the_undisturbed_layer's_highest_heavy_atom_Å": -2.0, "bader_charge_of_the_bound_molecule_e": -0.01}, "reactions": [{"sort": "addition of the face's O–H to its tmm ligand and its Ru", "equation": "O–H* + Ru(tmm)(CO)₃ → O–Ru(CO)₃(tmm·H)*"}, {"sort": "loss of its CO to the gas", "equation": "Ru(tmm)(CO)₃ → Ru(tmm)(CO)₂* + CO"}, {"sort": "an attack at a lone pair of the inhibitor's S", "equation": "[C₄H₉S]* + Ru(tmm)(CO)₃ → [C₄H₉S]Ru(tmm)(CO)₂* + CO", "outcome": "DFT converged a saddle. On the way in between the inhibitors, the potential found no hump that lay above both its own top of the reaction and a level 1.1 eV under the gas.", "doubts": ["Some of these results are doubtful; see the notes after them."], "values": [{"quantity": "energy of the saddle, from the layer and the gas apart", "eV": {"r²SCAN+rVV10": 1.08, "HSE06-D3(BJ)": 1.1, "optB88-vdW": 0.76, "rev-vdW-DF2": 1.17, "ωB97M-V": 1.01}, "agreement": "The slab's 5 methods with dispersion agree on the sign, and span 0.41 eV, or 38% of r²SCAN+rVV10's value."}, {"quantity": "barrier, from the bound precursor to the saddle", "eV": {"r²SCAN+rVV10": 2.06, "HSE06-D3(BJ)": 2.19, "optB88-vdW": 2.01, "rev-vdW-DF2": 2.07, "ωB97M-V": 2.07}, "agreement": "The slab's 5 methods with dispersion span 0.18 eV, or 9% of r²SCAN+rVV10's value."}, {"quantity": "reaction energy with all the products on the surface, from the layer and the gas apart", "eV": {"r²SCAN+rVV10": 0.59, "HSE06-D3(BJ)": 0.53, "optB88-vdW": 0.36, "rev-vdW-DF2": 0.74, "ωB97M-V": 0.4}, "agreement": "The slab's 5 methods with dispersion agree on the sign, and span 0.38 eV, or 64% of r²SCAN+rVV10's value."}, {"quantity": "reaction energy with its last product in the gas, from the layer and the gas apart", "eV": {"r²SCAN+rVV10": 0.75, "HSE06-D3(BJ)": 0.69, "optB88-vdW": 0.58, "rev-vdW-DF2": 0.86, "ωB97M-V": 0.56}, "agreement": "The slab's 5 methods with dispersion agree on the sign, and span 0.30 eV, or 40% of r²SCAN+rVV10's value."}], "states": [{"state": "the reaction's top", "energy_eV": 1.08, "lengths_Å": {"Ru139–S101": 3.14, "Ru139–C150": 2.74}, "height_of_its_Ru_above_the_undisturbed_layer's_highest_heavy_atom_Å": -2.3, "bonded_neighbours_Å": {"S101": "C100 1.83, Ta76 2.54", "Ru139": "C152 1.83, C154 1.89, C141 2.08, C143 2.14, C140 2.26, C142 2.32", "C150": "O151 1.13"}, "bader_charges_e": {"S101": -0.5, "Ru139": 0.88, "C150": 1.14}, "gap_eV": {"r²SCAN+rVV10": 1.74, "HSE06-D3(BJ)": 2.44}, "dipole_e_Å": 0.01}, {"state": "the products on the surface", "energy_eV": 0.59, "lengths_Å": {"Ru139–S101": 2.54, "Ru139–C150": 4.36}, "height_of_its_Ru_above_the_undisturbed_layer's_highest_heavy_atom_Å": -2.6, "bonded_neighbours_Å": {"S101": "C100 1.83, Ru139 2.54, Ta76 2.69", "Ru139": "C152 1.80, C154 1.89, C141 2.09, C143 2.20, C140 2.25, C142 2.28, S101 2.54", "C150": "O151 1.13"}, "bader_charges_e": {"S101": -0.49, "Ru139": 0.89, "C150": 1.21}, "gap_eV": {"r²SCAN+rVV10": 1.71, "HSE06-D3(BJ)": 2.46}, "dipole_e_Å": -0.12}, {"state": "the surface without what leaves", "energy_eV": 0.75, "lengths_Å": {"Ru139–S101": 2.53}, "height_of_its_Ru_above_the_undisturbed_layer's_highest_heavy_atom_Å": -2.6, "bonded_neighbours_Å": {"S101": "C100 1.83, Ru139 2.53, Ta76 2.69", "Ru139": "C152 1.81, C154 1.89, C141 2.09, C143 2.20, C140 2.25, C142 2.28, S101 2.53"}, "bader_charges_e": {"S101": -0.49, "Ru139": 0.88}, "gap_eV": {"r²SCAN+rVV10": 1.67, "HSE06-D3(BJ)": 2.42}, "dipole_e_Å": -0.12}], "notes_on_the_results": {"doubts": ["Its saddle wasn't followed down to the reactants and the products."]}}], "rates": {"celsius": [150, 250, 350], "gas_pressure_Pa": 10, "log10_collisions_with_a_site_per_second": [4.2, 4.2, 4.1], "the_whole_molecule": {"vibrations": "estimated", "entropy_of_adsorption_J_per_mol_K_at_250_C_and_1_bar": -184, "desorption": {"log10_prefactor_per_second_at_250_C": 17.6, "arrhenius_activation_energy_eV_at_250_C": {"r²SCAN+rVV10": 0.86, "rev-vdW-DF2": 0.78, "optB88-vdW": 1.14, "HSE06-D3(BJ)": 0.98, "ωB97M-V": 0.94}, "log10_rate_constant_per_second": {"r²SCAN+rVV10": [7.2, 9.2, 10.6], "rev-vdW-DF2": [8.2, 10.0, 11.2], "optB88-vdW": [4.0, 6.6, 8.3], "HSE06-D3(BJ)": [5.8, 8.1, 9.6], "ωB97M-V": [6.3, 8.5, 9.9], "spread": [4.2, 3.4, 2.9]}}, "log10_share_of_sites_taken_if_it_did_not_react": {"r²SCAN+rVV10": [-3.0, -5.1, -6.4], "rev-vdW-DF2": [-4.0, -5.8, -7.1], "optB88-vdW": [-0.2, -2.4, -4.2], "HSE06-D3(BJ)": [-1.6, -3.9, -5.5], "ωB97M-V": [-2.1, -4.3, -5.8], "spread": [3.8, 3.4, 2.9]}}, "reactions": [{"equation": "O–H* + Ru(tmm)(CO)₃ → O–Ru(CO)₃(tmm·H)*"}, {"equation": "Ru(tmm)(CO)₃ → Ru(tmm)(CO)₂* + CO"}, {"equation": "[C₄H₉S]* + Ru(tmm)(CO)₃ → [C₄H₉S]Ru(tmm)(CO)₂* + CO, where the inhibitor's group is in square brackets", "vibrations": "estimated", "over_its_transition_state_from_the_bound_molecule": {"log10_prefactor_per_second_at_250_C": 13.0, "log10_rate_constant_per_second": {"r²SCAN+rVV10": [-11.2, -6.6, -3.5], "rev-vdW-DF2": [-11.3, -6.7, -3.5], "optB88-vdW": [-10.7, -6.1, -3.1], "HSE06-D3(BJ)": [-12.8, -7.9, -4.5], "ωB97M-V": [-11.3, -6.7, -3.5], "spread": [2.1, 1.8, 1.4]}}, "log10_rate_per_site_per_second_if_it_were_the_only_reaction": {"r²SCAN+rVV10": [-14.3, -11.7, -9.9], "rev-vdW-DF2": [-15.3, -12.5, -10.6], "optB88-vdW": [-10.9, -8.6, -7.3], "HSE06-D3(BJ)": [-14.4, -11.8, -10.0], "ωB97M-V": [-13.4, -11.0, -9.3], "spread": [4.4, 3.9, 3.3]}}]}}, "run_times": ["annealing of the layer with the learned potential PET-MAD and D3(BJ), 2 runs (138 to 150 atoms): 360 to 616 s each on 16 vCPUs (AMD EPYC, Intel Xeon).", "search for the precursor's poses on the layer with the learned potential PET-MAD and D3(BJ), 2 runs (155 to 167 atoms): 473 to 1,032 s each on 16 vCPUs (AMD EPYC, Intel Xeon).", "search for the precursor's reaction in the layer with the learned potential PET-MAD and D3(BJ), 6 runs (155 to 167 atoms): 2,040 to 4,315 s each on 16 vCPUs (AMD EPYC, Intel Xeon).", "r²SCAN+rVV10 relaxation of a molecule in the DFT code, with the learned potential PET-MAD choosing the steps, 2 runs (2 to 17 atoms): 14 to 42 s each on 8 vCPUs (AMD EPYC).", "r²SCAN+rVV10 single point of a molecule in the DFT code, with a search for lower electronic states, 2 runs (2 to 17 atoms): 18 to 45 s each on 8 vCPUs (AMD EPYC).", "r²SCAN+rVV10 relaxation, with the learned potential PET-MAD choosing the steps, 32 runs (138 to 167 atoms): 32 to 627 s each on 16 vCPUs (AMD EPYC, Intel Xeon).", "anneals by molecular dynamics, and relaxations with a learned potential, and not DFT, 10 runs (155 to 167 atoms): 62 to 231 s each on one shared H100.", "r²SCAN+rVV10 single point, with a search for lower electronic states, 24 runs (138 to 167 atoms): 116 to 1,192 s each on 16 vCPUs (AMD EPYC, Intel Xeon).", "r²SCAN+rVV10 search for a saddle in the DFT code, with the learned potential PET-MAD choosing the steps, 12 runs (155 to 167 atoms): 105 to 1,329 s each on 16 vCPUs (AMD EPYC, Intel Xeon).", "rev-vdW-DF2 single point, with a search for lower electronic states, 6 runs (138 to 167 atoms): 73 to 174 s each on 16 vCPUs (AMD EPYC, Intel Xeon).", "optB88-vdW single point, with a search for lower electronic states, 6 runs (138 to 167 atoms): 77 to 471 s each on 16 vCPUs (AMD EPYC, Intel Xeon).", "HSE06-D3(BJ) single point, with a search for lower electronic states, 2 runs (138 to 150 atoms): 21 to 24 s each on one H200.", "rev-vdW-DF2 single point of a molecule in the DFT code, with a search for lower electronic states, 2 runs (2 to 17 atoms): 12 to 36 s each on 8 vCPUs (AMD EPYC).", "optB88-vdW single point of a molecule in the DFT code, with a search for lower electronic states, 2 runs (2 to 17 atoms): 10 to 38 s each on 8 vCPUs (AMD EPYC).", "HSE06-D3(BJ) single point of a molecule in the DFT code, with a search for lower electronic states (17 atoms): 16 s on one H200.", "HSE06-D3(BJ) single point of a molecule in the DFT code, with a search for lower electronic states (2 atoms): 11 s on 8 vCPUs (AMD EPYC).", "rev-vdW-DF2 single points on 9 structures in the DFT code, with a search for lower electronic states, 2 runs (155 to 167 atoms): 581 to 1,669 s each on 16 vCPUs (AMD EPYC, Intel Xeon).", "optB88-vdW single points on 9 structures in the DFT code, with a search for lower electronic states, 2 runs (155 to 167 atoms): 1,844 to 2,241 s each on 16 vCPUs (Intel Xeon).", "HSE06-D3(BJ) single points on 9 structures in the DFT code, with a search for lower electronic states, 2 runs (155 to 167 atoms): 4,511 to 5,839 s each on 16 vCPUs (AMD EPYC).", "r²SCAN+rVV10 force constants by finite differences in the DFT code, 6 runs (138 to 167 atoms): 521 to 3,328 s each on 16 vCPUs (Intel Xeon).", "r²SCAN+rVV10 force constants by finite differences in the DFT code (17 atoms): 810 s on 8 vCPUs (AMD EPYC).", "ωB97M-V single point, with a search for lower electronic states (138 atoms): 52 s on one H200.", "ωB97M-V single point of a molecule in the DFT code, with a search for lower electronic states (17 atoms): 24 s on one H200.", "ωB97M-V single point of a molecule in the DFT code, with a search for lower electronic states (2 atoms): 28 s on 8 vCPUs (AMD EPYC).", "ωB97M-V single points on 9 structures in the DFT code, with a search for lower electronic states (155 atoms): 15,849 s on 16 vCPUs (AMD EPYC).", "HSE06-D3(BJ) single point, with a search for lower electronic states, 4 runs (138 to 167 atoms): 444 to 824 s each on 16 vCPUs (AMD EPYC, Intel Xeon).", "ωB97M-V single point, with a search for lower electronic states, 4 runs (138 to 167 atoms): 1,603 to 2,448 s each on 16 vCPUs (AMD EPYC)."]}